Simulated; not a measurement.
{"formula": "Cu3TaTe2S2", "space_group": "Cmm2", "property": "Pockels effect", "method": {"name": "r²SCAN perturbation theory for χ⁽²⁾, the Raman tensors, the Born charges and the vibrations at Γ, in a clamped cell at 0 K and at low optical frequency", "program": "The DFT code, with our own scripts for combining those by Veithen, Gonze and Ghosez's formula", "known_error": "In our tests on three crystals whose gaps in r²SCAN are under 1.5 eV, CdSe's r was 0.9 times the measured one, GaAs's 1.4 times, and CuCl's had the wrong sign."}, "notes": ["r is in Voigt's notation, with x, y and z along a, b and c. Symmetry gives the entries that aren't listed, and all change sign in the inverted crystal.", "Each largest value is over all polarisations of the light and directions of the field. The field's sense, which isn't given, is the one that makes r positive, and its parts' signs follow that.", "A field E changes the refractive index n by −n³rE/2.", "Copper's filled 3d levels lie too high in r²SCAN, which often makes the gap far too narrow, so the electrons' response may be several times too large.", "The values leave out spin–orbit coupling.", "The remaining notes are on the crystal's structure and ground state.", "r²SCAN puts Cu's and Ag's filled d levels too high, so such a compound's gap is typically 0.6 to 1.1 eV too narrow, and can close."], "structure": {"cell": {"a": 7.975, "b": 8.298, "c": 5.691}, "sites": [["Cu", "2a", 0, 0, 0], ["Cu", "4c", 0.25, 0.25, 0.4702], ["Ta", "2a", 0, 0, 0.4893], ["Te", "4d", 0.2724, 0, 0.7524], ["S", "4e", 0, 0.2257, 0.2532]], "relaxed_in": "r²SCAN", "starting_structure": "a calculated one, made by putting other elements into a structure from the Materials Project or the Crystallography Open Database and relaxing it with the learned potential PET-OMat"}, "values": {"largest_r_pm_per_V": 1.69, "largest_n3r_pm_per_V": 33.0, "largest_n3r_over_the_permittivity_along_the_field_pm_per_V": 4.12, "of_the_largest_r": {"light_polarised": "at θ = 37° from z and φ = 0° from x", "field": "at θ = 70° from z and φ = 180° from x", "electrons_part_pm_per_V": 1.75, "ions_part_pm_per_V": -0.06, "clamped_permittivity_along_the_field": 7.95, "vibrations_that_give_most": [{"frequency_cm-1": 409, "part_pm_per_V": -0.12, "kinetic_energy": "90% on S"}, {"frequency_cm-1": 218, "part_pm_per_V": 0.1, "kinetic_energy": "57% on Te, 25% on Ta and 13% on Cu"}, {"frequency_cm-1": 121, "part_pm_per_V": -0.05, "kinetic_energy": "50% on Cu, 23% on Te and 23% on Ta"}]}, "of_the_largest_n3r": {"light_polarised": "at θ = 44° from z and φ = 0° from x", "field": "at θ = 81° from z and φ = 180° from x", "refractive_index": 2.704, "r_pm_per_V": 1.67, "electrons_part_pm_per_V": 1.73, "ions_part_pm_per_V": -0.06, "vibrations_that_give_most": [{"frequency_cm-1": 121, "part_pm_per_V": -0.06, "kinetic_energy": "50% on Cu, 23% on Te and 23% on Ta"}, {"frequency_cm-1": 409, "part_pm_per_V": -0.05, "kinetic_energy": "90% on S"}]}, "r_pm_per_V": {"r51": -1.65, "r33": 1.51, "r13": -1.02, "r23": 0.28, "r42": 0.17}, "electrons_parts_pm_per_V": {"r51": -1.73, "r33": 1.74, "r13": -1.51, "r23": 0.37, "r42": 0.37}, "ions_parts_pm_per_V": {"r51": 0.08, "r33": -0.24, "r13": 0.49, "r23": -0.09, "r42": -0.2}, "refractive_indices_for_light_polarised": {"along a": 2.802, "along b": 2.633, "along c": 2.618}}, "ground_state": {"method": "r²SCAN", "program": "dft", "energy_above_hull_meV_per_atom": 5, "magnetic_order": "none"}, "notes_on_the_results": {"notes": ["The electrons' response keeps r²SCAN's own gap, which is about 1.4 eV on its k-mesh, though a mesh can miss the band edges. The cell is clamped, as above its acoustic resonances, so the part that a piezoelectric strain adds is left out.", "The ratio of n³r to the clamped permittivity along the field is largest for about the same light and field as r."]}, "run_times": {"this_property": ["r²SCAN DFPT Raman tensors and χ⁽²⁾ with their ground state (8 atoms, 4×4×4 k-mesh, 6×6×6 k-mesh for the density and further k-points of its own for the field's response): 2.0 min on 16 vCPUs (AMD EPYC).", "r²SCAN DFPT Γ-point phonons, permittivity and Born charges with their ground state (8 atoms, 96 k-points, further k-points of its own for the field's response): 36 s on 16 vCPUs (AMD EPYC).", "Together these used 42 vCPU-minutes."]}}